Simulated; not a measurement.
{"formula": "K2TlRhCl8", "space_group": "P2/m", "property": "band gap", "method": {"name": "HSE06, without phonons or spin–orbit coupling, but for the values that name the coupling", "program": "dft", "known_error": "In our tests on 13 compounds of Ru, Rh or Os without moments, to which it gave under 2.3 eV, HSE06's gap was always wider than the measured one, by 0.35 eV on average."}, "notes": ["The change that spin–orbit coupling makes to the gap is from HSE06 made self-consistent with it.", "In our tests on five halides of Tl or Pb, HSE06's gap with the coupling was 0.4 to 1.0 eV narrower than the measured one.", "Coordinates of k are in the reciprocal axes of the conventional cell."], "structure": {"cell": {"a": 5.927, "b": 7.735, "c": 7.148, "beta": 89.5}, "sites": [["K", "2i", 0, 0.2652, 0], ["Tl", "1g", 0.5, 0, 0.5], ["Rh", "1h", 0.5, 0.5, 0.5], ["Cl", "2m", 0.288, 0, 0.1976], ["Cl", "2n", 0.3156, 0.5, 0.2113], ["Cl", "4o", 0.2599, 0.2811, 0.612]], "relaxed_in": "r²SCAN+rVV10", "starting_structure": "a calculated one from the Alexandria database"}, "values": {"band_gap_eV": 2.38, "gap_type": "indirect", "valence_top_at": "zone-boundary point k = (0.5, 0, 0.5)", "conduction_bottom_at": "Γ", "least_direct_gap_eV": 2.48, "least_direct_gap_at": "Γ", "band_gap_with_spin_orbit_eV": 2.38, "least_direct_gap_with_spin_orbit_eV": 2.49}, "ground_state": {"method": "r²SCAN+rVV10", "program": "dft", "energy_above_hull_meV_per_atom": 84, "band_gap_eV": 1.41, "band_gap_with_spin_orbit_eV": 1.41, "magnetic_order": "none"}, "run_times": {"this_property": ["HSE06 single point with band energies (12 atoms, 54 k-points, bands at 7 k-points): 23 s on 16 vCPUs (Intel Xeon).", "HSE06 single point (12 atoms, 16 k-points): 12 s on 16 vCPUs (Intel Xeon).", "HSE06+SOC single point (12 atoms, 16 k-points): 83 s on 16 vCPUs (Intel Xeon).", "Together these used 31 vCPU-minutes."]}}